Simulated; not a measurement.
{"material": "amorphous Lu₀.₉Zr₀.₁O₁.₅₅ on GaN", "family": "amorphous insulators on GaN and silicon carbide", "design": {"channel": "GaN", "host": "Lu", "guest": "Zr", "share": 0.1, "nitrogen": 0}, "what": "one cell of amorphous Lu₀.₉Zr₀.₁O₁.₅₅", "formula": "Lu36Zr4O62", "method": "Quenched from the melt with the learned potential PET-MAD, which also gave the vibrations, and relaxed with its cell in r²SCAN (our DFT code). The gap with vibrations is from one snapshot, so its difference from the gap at rest is noisy. A gap is at Γ. It passes over one filled level for every 20 anions, and up to as many empty ones that are spread over fewer than ten atoms. The optical permittivity is from r²SCAN in VASP.", "check_against_measurements": {"summary": "Barriers for holes were compared with 18 photoemission values from three groups, mostly of simple oxides on GaN. A change of insulator within one group's values was 0.63 eV off, against 1.03 eV for predicting no change, but among the metal oxides alone it was hardly better than predicting no change. Barriers for electrons failed the same check (1.6 eV off, no better than no change), and oxynitrides, the interface's own dipole and the other properties are unchecked.", "properties": {"barrier for holes": {"bar": "missed, with an error in a change of 0.63 eV, where 0.5 was allowed and predicting no change gives 1.03", "least_change_taken_as_resolved": "0.65 eV"}}, "failed": {"barrier for electrons": "an error in a change of 1.63 eV, against a bar of 0.50 and 1.60 for predicting no change"}}, "known_limit": "Against 12 measured cases on GaN and SiC, ten of this method's conduction edges were within about 0.8 eV, as often high as low. MgO's was about 3 eV too low, and that of an oxide of Al and Ti 1.5 eV too high. So a change in the barrier for electrons between insulators was no better than predicting none.", "caveats": ["By our own rule, a cell is partly crystallised if its cations' strongest Bragg peak is over half a perfect crystal's. Glassy ones have 0.15 to 0.4 of it, and some lie between.", "The hybrid's gaps of these glasses can miss those of real films by about 2 eV either way. Silica's is 9.9 eV against a measured 8.9 (Afanas'ev and Stesmans, 2000), and MgO's barriers on GaN are 2.3 eV for holes and 0.1 for electrons, against a measured 1.2 and 2.8 (Supardan and colleagues, 2019)."], "quench_ps": 14.4, "partly_crystallised": false, "density_g_cm3": 8.902, "optical_permittivity_zz": 3.744, "gap_ev": {"r2scan": 3.895, "hse06": 5.03, "dielectric_dependent_pbe0": 5.925, "dielectric_dependent_pbe0_with_vibrations": 5.665}, "cations": {"Lu": {"anions_around": 6.278, "median_bond_angstrom": 2.244}, "Zr": {"anions_around": 6.0, "median_bond_angstrom": 2.128}}, "largest_force_left_ev_angstrom": 0.02, "structure_from_learned_potential": {"lattice_angstrom": [[11.244, 0.0, 0.0], [0.0, 11.244, 0.0], [0.0, 0.0, 11.244]], "sites_fractional": [["O", 0.6662, 0.4044, 0.9301], ["Lu", 0.5942, 0.3932, 0.535], ["Lu", 0.2868, 0.0226, 0.6874], ["O", 0.3547, 0.561, 0.1453], ["Lu", 0.2936, 0.7346, 0.8031], ["O", 0.5375, 0.212, 0.163], ["O", 0.7872, 0.4062, 0.3827], ["Lu", 0.3595, 0.4364, 0.714], ["O", 0.8629, 0.2536, 0.9305], ["O", 0.5607, 0.8823, 0.993], ["Lu", 0.2788, 0.4769, 0.9892], ["O", 0.2103, 0.9991, 0.3072], ["O", 0.9562, 0.7932, 0.8717], ["O", 0.9923, 0.3867, 0.4732], ["Lu", 0.0516, 0.5042, 0.7398], ["Lu", 0.1818, 0.5988, 0.2556], ["O", 0.3327, 0.0665, 0.0916], ["O", 0.3889, 0.9796, 0.5339], ["Lu", 0.6411, 0.8132, 0.3041], ["O", 0.608, 0.4361, 0.1508], ["O", 0.5698, 0.0579, 0.6697], ["Lu", 0.0613, 0.055, 0.4232], ["O", 0.7135, 0.9422, 0.1796], ["Zr", 0.801, 0.1085, 0.8322], ["O", 0.632, 0.1315, 0.9216], ["O", 0.3846, 0.3371, 0.8703], ["O", 0.2974, 0.3181, 0.1051], ["O", 0.1785, 0.1037, 0.8268], ["O", 0.7278, 0.924, 0.8067], ["O", 0.1857, 0.3911, 0.6519], ["Lu", 0.5796, 0.8804, 0.5728], ["Lu", 0.2903, 0.1896, 0.949], ["Lu", 0.4375, 0.3762, 0.2254], ["O", 0.5239, 0.4913, 0.3903], ["O", 0.4225, 0.8538, 0.1927], ["O", 0.7174, 0.9166, 0.4496], ["O", 0.9406, 0.3443, 0.7002], ["Lu", 0.7537, 0.8488, 0.0046], ["O", 0.0167, 0.6212, 0.3475], ["Lu", 0.5394, 0.2408, 0.7813], ["Zr", 0.8436, 0.2957, 0.5471], ["O", 0.8656, 0.0055, 0.9718], ["O", 0.891, 0.1564, 0.4445], ["O", 0.2668, 0.7292, 0.3665], ["O", 0.8636, 0.7072, 0.0896], ["Lu", 0.9434, 0.0649, 0.1299], ["Lu", 0.9368, 0.7658, 0.2584], ["O", 0.8542, 0.4229, 0.1304], ["Lu", 0.9302, 0.3136, 0.2855], ["Lu", 0.0294, 0.6656, 0.9934], ["Lu", 0.3606, 0.8908, 0.3694], ["O", 0.3519, 0.2424, 0.3578], ["Lu", 0.7794, 0.4149, 0.7868], ["Lu", 0.5173, 0.024, 0.14], ["O", 0.4099, 0.0919, 0.832], ["Lu", 0.2283, 0.8972, 0.1234], ["O", 0.7624, 0.4575, 0.5952], ["O", 0.5037, 0.7688, 0.4322], ["Lu", 0.6791, 0.5299, 0.2902], ["Lu", 0.5554, 0.639, 0.7602], ["O", 0.291, 0.796, 0.9796], ["O", 0.7112, 0.6713, 0.8767], ["O", 0.1036, 0.5025, 0.0846], ["O", 0.168, 0.1372, 0.5744], ["Lu", 0.2332, 0.1757, 0.2202], ["Lu", 0.3848, 0.6163, 0.4554], ["O", 0.4362, 0.2907, 0.6068], ["O", 0.1713, 0.5938, 0.8542], ["Lu", 0.053, 0.9571, 0.8605], ["O", 0.9444, 0.6294, 0.6476], ["Lu", 0.0847, 0.2252, 0.7264], ["Lu", 0.8247, 0.7505, 0.739], ["Zr", 0.9937, 0.3667, 0.0107], ["Lu", 0.691, 0.2778, 0.0743], ["Lu", 0.8935, 0.5643, 0.4753], ["Lu", 0.7333, 0.0771, 0.3526], ["O", 0.0972, 0.9981, 0.0402], ["O", 0.7293, 0.2436, 0.7115], ["O", 0.921, 0.5111, 0.8976], ["O", 0.9552, 0.9576, 0.2904], ["Lu", 0.7355, 0.5545, 0.0314], ["O", 0.4664, 0.8304, 0.7503], ["O", 0.5303, 0.0192, 0.3353], ["Lu", 0.4732, 0.1434, 0.4761], ["O", 0.0411, 0.2364, 0.1268], ["O", 0.6689, 0.7255, 0.6363], ["O", 0.81, 0.1852, 0.2071], ["O", 0.6268, 0.6759, 0.1518], ["Lu", 0.4519, 0.7124, 0.0638], ["O", 0.7802, 0.6812, 0.354], ["O", 0.101, 0.7503, 0.1518], ["O", 0.1286, 0.3394, 0.8905], ["O", 0.0972, 0.2189, 0.3451], ["Zr", 0.5465, 0.9691, 0.8344], ["O", 0.561, 0.4514, 0.7155], ["O", 0.4205, 0.6025, 0.8972], ["Lu", 0.1952, 0.3279, 0.4688], ["O", 0.3757, 0.6144, 0.6456], ["O", 0.9513, 0.0787, 0.7401], ["O", 0.6519, 0.2233, 0.468], ["O", 0.267, 0.4781, 0.3827], ["O", 0.1858, 0.8769, 0.7378]]}, "structure_after_r2scan": {"lattice_angstrom": [[11.349, 0.04, 0.214], [0.04, 10.955, -0.17], [0.214, -0.17, 11.493]], "sites_fractional": [["O", 0.6747, 0.3906, 0.9398], ["Lu", 0.5971, 0.3907, 0.5229], ["Lu", 0.3056, 0.0134, 0.6741], ["O", 0.3548, 0.5564, 0.1441], ["Lu", 0.2855, 0.7318, 0.7943], ["O", 0.5552, 0.2255, 0.1906], ["O", 0.7498, 0.4545, 0.3743], ["Lu", 0.3566, 0.4152, 0.702], ["O", 0.8729, 0.2253, 0.9839], ["O", 0.5555, 0.8762, 0.9945], ["Lu", 0.2838, 0.4765, 0.986], ["O", 0.2059, 0.9932, 0.2936], ["O", 0.9686, 0.7783, 0.8504], ["O", 0.9444, 0.3795, 0.479], ["Lu", 0.0498, 0.5054, 0.7328], ["Lu", 0.1778, 0.5963, 0.2534], ["O", 0.3454, 0.0643, 0.0777], ["O", 0.4081, 0.9795, 0.5131], ["Lu", 0.631, 0.849, 0.2921], ["O", 0.6071, 0.4664, 0.1536], ["O", 0.61, 0.0119, 0.6789], ["Lu", 0.0741, 0.0538, 0.426], ["O", 0.7224, 0.9701, 0.1759], ["Zr", 0.8123, 0.0999, 0.8585], ["O", 0.6334, 0.1243, 0.9495], ["O", 0.3804, 0.3424, 0.8689], ["O", 0.3021, 0.3149, 0.0977], ["O", 0.1932, 0.0899, 0.812], ["O", 0.7393, 0.9183, 0.8386], ["O", 0.1812, 0.3829, 0.6429], ["Lu", 0.5685, 0.8663, 0.5677], ["Lu", 0.2862, 0.1803, 0.9423], ["Lu", 0.4301, 0.381, 0.2266], ["O", 0.5022, 0.48, 0.3905], ["O", 0.3705, 0.8191, 0.1731], ["O", 0.6611, 0.9639, 0.4375], ["O", 0.9422, 0.3406, 0.7157], ["Lu", 0.7526, 0.8584, 0.022], ["O", 0.9916, 0.5828, 0.3263], ["Lu", 0.5623, 0.2696, 0.8366], ["Zr", 0.841, 0.2728, 0.5773], ["O", 0.8952, 0.9852, 0.9816], ["O", 0.9062, 0.1176, 0.5011], ["O", 0.2446, 0.7208, 0.3861], ["O", 0.8714, 0.7155, 0.0832], ["Lu", 0.9451, 0.0948, 0.1245], ["Lu", 0.9306, 0.7616, 0.2549], ["O", 0.8555, 0.4364, 0.126], ["Lu", 0.9342, 0.3692, 0.2911], ["Lu", 0.0453, 0.6772, 0.9865], ["Lu", 0.3461, 0.8791, 0.3525], ["O", 0.3566, 0.224, 0.3338], ["Lu", 0.781, 0.4378, 0.7906], ["Lu", 0.5236, 0.0491, 0.1165], ["O", 0.4287, 0.1021, 0.8221], ["Lu", 0.2179, 0.9036, 0.1114], ["O", 0.7549, 0.4443, 0.6048], ["O", 0.5022, 0.743, 0.4021], ["Lu", 0.6389, 0.5767, 0.3035], ["Lu", 0.5487, 0.6319, 0.7575], ["O", 0.191, 0.8143, 0.9459], ["O", 0.714, 0.6339, 0.8594], ["O", 0.1104, 0.5113, 0.0747], ["O", 0.1821, 0.1237, 0.5703], ["Lu", 0.2167, 0.1787, 0.205], ["Lu", 0.3674, 0.606, 0.4588], ["O", 0.4197, 0.2948, 0.5599], ["O", 0.1818, 0.5755, 0.8427], ["Lu", 0.0696, 0.9449, 0.8608], ["O", 0.9305, 0.6194, 0.648], ["Lu", 0.0905, 0.2144, 0.7242], ["Lu", 0.8208, 0.7501, 0.7476], ["Zr", 0.0013, 0.3714, 0.0112], ["Lu", 0.7087, 0.2943, 0.1065], ["Lu", 0.8614, 0.5664, 0.4813], ["Lu", 0.7892, 0.0776, 0.3646], ["O", 0.119, 0.0596, 0.0523], ["O", 0.7393, 0.2372, 0.7478], ["O", 0.9295, 0.5081, 0.9003], ["O", 0.945, 0.9694, 0.2923], ["Lu", 0.7464, 0.5615, 0.0392], ["O", 0.4556, 0.8319, 0.7467], ["O", 0.4942, 0.9908, 0.288], ["Lu", 0.4973, 0.1285, 0.4263], ["O", 0.0454, 0.274, 0.1502], ["O", 0.6688, 0.7194, 0.6356], ["O", 0.8255, 0.2136, 0.2396], ["O", 0.6411, 0.7061, 0.1435], ["Lu", 0.4684, 0.7004, 0.0697], ["O", 0.7717, 0.7171, 0.3579], ["O", 0.0996, 0.754, 0.1624], ["O", 0.1297, 0.3182, 0.8925], ["O", 0.1026, 0.2232, 0.3588], ["Zr", 0.5524, 0.9665, 0.8327], ["O", 0.5544, 0.4356, 0.7193], ["O", 0.4168, 0.6259, 0.9037], ["Lu", 0.2359, 0.3029, 0.4675], ["O", 0.3789, 0.6017, 0.6464], ["O", 0.9579, 0.0747, 0.7604], ["O", 0.6764, 0.2211, 0.4774], ["O", 0.2626, 0.4658, 0.3688], ["O", 0.1948, 0.868, 0.7075]]}, "run_times": ["r²SCAN and HSE06 on the channel's crystal in our DFT code (4 atoms): 11 s on 16 vCPUs (Intel Xeon).", "melt, quench and vibrations of the glass with PET-MAD, 6 runs (102 atoms): 1,187 to 1,775 s each on 4 vCPUs (AMD EPYC, Intel Xeon).", "r²SCAN relaxation of the glass in our DFT code, 6 runs (102 atoms): 189 to 896 s each on 16 vCPUs (AMD EPYC).", "levels of the glass in our DFT code, once with HSE06 and twice with dielectric-dependent PBE0, 6 runs (102 atoms): 499 to 1,055 s each on 16 vCPUs (AMD EPYC, Intel Xeon).", "melt and quench of the insulator on the channel with PET-MAD, 10 runs (279 atoms): 718 to 1,921 s each on 16 vCPUs (AMD EPYC, Intel Xeon).", "r²SCAN relaxation of the stack in our DFT code, 10 runs (369 atoms): 436 to 735 s each on 16 vCPUs (AMD EPYC, Intel Xeon)."]}